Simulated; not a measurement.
{"material": "amorphous SiO₂/largely crystalline HfO₂ with an oxide layer of 75% Ba and 25% Pb", "family": "dipole layers between amorphous silica and largely crystalline hafnia", "design": {"dopant": "Pb", "codopant": "Ba", "share": 75}, "added_cations_1e14_per_cm2": {"Ba": 5.44, "Pb": 1.81}, "method": "Learned potentials made this structure. NEP89 quenched the two films, and PET-MAD relaxed them, and then, with every mass set to 25 u, melted the middle of the stack at 5000 K, held it at 3200 K for 4.5 ps, cooled it to 1400 K in 9 ps and then to 100 K, and relaxed it. r²SCAN at 500 eV (PAW, Γ point, dipole correction) then relaxed it for up to 12 steps, towards 0.12 eV/Å. Atoms tagged 0 stayed where the potentials put them, and those tagged 2 moved as one body. The undoped stacks' and crystalline oxides' values were calculated beforehand in the DFT code, with the same PAW files. A threshold shift is the vacuum step of a blank, which is the same stack with a layer of HfO₂, less this stack's.", "check_against_measurements": "This method missed its check: for six elements, differences between mean shifts were 0.32 V off, where 0.25 was allowed and predicting no change gives 0.44. That supports a large change's direction, and not its size. The other quantities are unchecked. No measured shift was compared for Ba. No measured shift was compared for Pb.", "limits": "There is no silicon channel, gate metal or fixed charge, and the layer was put at the interface by hand. The potentials have no explicit long-range electrostatics. PET-MAD's energies favour large dipoles more than r²SCAN's do, so it probably exaggerates differences between layers. The slab's free faces can set its gap. The melt's height is fixed by an assumed volume for each oxide, which the added thickness mostly repeats.", "note": "This is one small glass. Its step scatters from glass to glass by 0.6 to 1.2 V, depending on the layer, so only the mean of many is a prediction. A state's shares are as the DFT code divides it among the atoms, and another division would give other shares.", "zero_of_the_shifts": "The blank only adds HfO₂ to HfO₂, which should shift nothing, yet its vacuum step lies 0.26 ± 0.05 V from that of the stack with no layer, for an unknown cause. So the zero of these shifts is unsure by about that much, and those from the blank were mostly more negative than the measured ones.", "threshold_shift_of_all_cells_V": {"mean": -1.368, "standard_error": 0.085, "cells": 128, "mean_from_the_stack_with_no_layer": -1.103}, "r2SCAN": {"vacuum_step_hafnia_less_silica_eV": -0.929, "slab_gap_eV": 4.014, "highest_filled_state_shares": {"Si": 0.0, "O": 0.95, "Hf": 0.03, "Pb": 0.0, "Ba": 0.01}, "lowest_empty_state_shares": {"Si": 0.04, "O": 0.42, "Hf": 0.01, "Pb": 0.51, "Ba": 0.02}, "threshold_shift_V": -0.676, "largest_force_left_eV_per_angstrom": 0.079, "dopants": {"Ba": {"effective_coordination_number": 5.39, "oxygen_bond_angstrom": 2.702, "share_of_its_oxygens_on_Si": 0.67, "share_of_its_oxygens_on_Hf": 0.43}, "Pb": {"effective_coordination_number": 2.88, "oxygen_bond_angstrom": 2.328, "share_of_its_oxygens_on_Si": 0.83, "share_of_its_oxygens_on_Hf": 0.33}}, "Si_O_Si_bridges": 40, "oxygens_on_one_Si": 16, "O_O_bonds": 0}, "structure_from_the_learned_potentials": {"cell_angstrom": [10.5, 10.5, 30.0], "elements": "Si Si O O Si O O Si O Si Si Si O O O O Si Si O O O O Si O O O O O Si O Si O O O O O Si O Si O Si O O O O O O O O O Si O Si Si Si Si O Si O O O O O Si Si O O O O O O Si O Hf O Hf O O O O O O O O O Hf O Hf Hf O O O O O O Hf Hf O Hf Hf O O O O O O Hf Hf O Hf Hf Hf O O Hf O Hf O O Hf O Hf O O Hf Hf O Hf O O O O O O Hf O O O O Hf O Hf O O Pb Ba Ba Pb Ba O O O O Ba Ba O Ba O O O", "tags": "0110000100011010001011010101101001010110101110000001011100011110110101012221211111212112122112121111211222211121222122222222121122211122112211111111111111111111", "positions_angstrom": [[4.136, 7.156, 6.443], [7.563, 10.098, 12.236], [7.707, 3.087, 11.39], [8.192, 3.64, 8.761], [0.783, 10.255, 6.095], [3.46, 0.611, 9.127], [5.888, 6.121, 8.662], [2.936, 7.014, 14.415], [10.328, 5.417, 8.04], [1.398, 2.364, 6.588], [1.23, 7.497, 6.014], [7.081, 7.378, 13.144], [8.572, 9.439, 11.133], [1.045, 3.868, 6.164], [2.734, 2.832, 10.349], [9.166, 0.664, 8.96], [3.33, 0.616, 7.52], [4.938, 7.411, 9.058], [3.918, 6.42, 15.572], [4.761, 0.127, 6.98], [5.823, 2.414, 13.137], [7.312, 7.304, 14.706], [5.347, 4.935, 7.639], [3.123, 0.536, 11.798], [4.253, 4.158, 8.549], [6.512, 8.884, 12.725], [7.31, 9.97, 7.196], [4.1, 4.864, 11.176], [9.335, 8.012, 11.177], [4.71, 5.647, 6.324], [8.756, 3.738, 10.293], [0.608, 2.029, 7.969], [0.932, 1.259, 5.459], [1.103, 0.68, 10.161], [3.703, 7.352, 8.002], [6.03, 6.24, 12.55], [5.804, 9.42, 7.264], [5.348, 2.662, 10.418], [0.642, 5.27, 15.381], [8.168, 1.87, 6.814], [10.466, 1.512, 9.36], [9.794, 10.191, 6.691], [9.208, 4.075, 18.233], [6.628, 0.636, 11.406], [3.47, 6.784, 12.841], [0.265, 6.257, 5.571], [1.03, 7.616, 7.643], [5.348, 8.243, 6.196], [2.071, 10.156, 7.113], [5.714, 8.797, 8.768], [7.937, 3.423, 7.188], [10.073, 2.713, 10.355], [8.584, 0.428, 7.438], [2.664, 1.162, 10.44], [4.139, 3.646, 10.083], [4.609, 6.264, 11.828], [6.418, 3.913, 7.011], [10.377, 4.962, 6.478], [2.784, 7.264, 5.586], [4.532, 7.357, 10.61], [1.407, 6.509, 9.924], [2.545, 1.493, 15.602], [5.412, 9.182, 19.054], [0.256, 6.779, 8.808], [6.331, 2.218, 11.64], [8.453, 7.161, 12.274], [2.973, 2.084, 6.89], [9.574, 7.615, 9.592], [0.846, 8.879, 5.244], [9.334, 5.096, 10.807], [8.918, 4.305, 6.233], [7.625, 3.692, 18.519], [3.538, 0.31, 24.692], [10.158, 7.308, 23.229], [6.024, 2.058, 22.929], [5.984, 5.605, 20.232], [6.022, 5.557, 22.936], [4.808, 7.156, 21.078], [2.574, 9.402, 18.878], [2.315, 3.549, 20.499], [4.184, 5.772, 19.045], [0.258, 8.138, 11.972], [0.772, 9.056, 22.936], [6.736, 5.086, 18.34], [0.77, 5.559, 22.942], [0.554, 3.531, 19.363], [9.769, 1.711, 19.068], [2.245, 2.059, 24.321], [2.809, 0.425, 17.498], [8.786, 3.807, 24.697], [8.747, 2.063, 22.733], [2.269, 7.677, 20.707], [4.672, 10.418, 16.765], [3.5, 2.065, 22.737], [7.475, 0.277, 20.015], [10.157, 3.808, 23.226], [3.371, 1.821, 20.661], [9.653, 1.664, 16.119], [9.495, 0.34, 17.669], [8.625, 1.864, 20.704], [6.022, 9.057, 22.933], [10.057, 3.423, 21.052], [4.845, 4.138, 21.074], [3.498, 9.056, 22.74], [3.536, 3.808, 24.695], [8.744, 5.557, 22.74], [2.244, 5.557, 24.325], [0.921, 9.236, 20.391], [4.144, 1.444, 18.801], [8.372, 8.918, 20.662], [2.244, 9.056, 24.324], [6.065, 0.454, 18.272], [8.786, 0.31, 24.687], [8.785, 7.308, 24.699], [7.493, 9.056, 24.321], [10.062, 7.776, 21.063], [10.161, 0.308, 23.22], [6.345, 3.807, 24.746], [3.495, 5.557, 22.739], [7.495, 2.059, 24.317], [3.535, 7.307, 24.694], [4.91, 0.308, 23.222], [6.347, 0.31, 24.746], [1.095, 3.806, 24.752], [2.848, 5.66, 20.578], [7.493, 5.556, 24.324], [0.828, 10.362, 16.985], [0.958, 2.485, 16.111], [1.098, 0.309, 24.747], [1.095, 7.31, 24.756], [6.345, 7.308, 24.749], [4.738, 0.297, 21.157], [1.166, 5.454, 19.392], [9.887, 0.123, 21.19], [4.907, 3.808, 23.221], [8.747, 9.054, 22.738], [1.637, 2.283, 18.026], [1.547, 4.515, 16.553], [0.773, 2.06, 22.933], [4.908, 7.306, 23.223], [2.084, 0.369, 20.835], [3.987, 9.014, 20.416], [7.416, 7.238, 20.158], [9.785, 9.215, 19.034], [2.078, 8.546, 10.77], [1.04, 4.788, 11.785], [9.581, 6.598, 18.409], [3.844, 4.601, 17.059], [5.881, 7.824, 16.746], [7.628, 10.107, 17.259], [0.112, 3.882, 14.656], [2.536, 8.543, 14.549], [7.426, 3.442, 20.144], [8.08, 2.667, 14.412], [10.257, 8.692, 14.526], [10.149, 6.385, 15.906], [4.284, 0.277, 13.961], [7.014, 2.373, 17.775], [1.62, 6.003, 14.282], [8.337, 0.209, 13.496]]}, "structure_after_r2SCAN": {"cell_angstrom": [10.5, 10.5, 30.0], "elements": "Si Si O O Si O O Si O Si Si Si O O O O Si Si O O O O Si O O O O O Si O Si O O O O O Si O Si O Si O O O O O O O O O Si O Si Si Si Si O Si O O O O O Si Si O O O O O O Si O Hf O Hf O O O O O O O O O Hf O Hf Hf O O O O O O Hf Hf O Hf Hf O O O O O O Hf Hf O Hf Hf Hf O O Hf O Hf O O Hf O Hf O O Hf Hf O Hf O O O O O O Hf O O O O Hf O Hf O O Pb Ba Ba Pb Ba O O O O Ba Ba O Ba O O O", "tags": "0110000100011010001011010101101001010110101110000001011100011110110101012221211111212112122112121111211222211121222122222222121122211122112211111111111111111111", "positions_angstrom": [[4.136, 7.156, 6.443], [7.512, 10.09, 12.138], [7.671, 3.036, 11.351], [8.192, 3.64, 8.761], [0.783, 10.255, 6.095], [3.46, 0.611, 9.127], [5.888, 6.121, 8.662], [2.865, 6.968, 14.338], [10.328, 5.417, 8.04], [1.398, 2.364, 6.588], [1.23, 7.497, 6.014], [7.046, 7.384, 13.081], [8.561, 9.434, 11.08], [1.045, 3.868, 6.164], [2.715, 2.826, 10.322], [9.166, 0.664, 8.96], [3.33, 0.616, 7.52], [4.938, 7.411, 9.058], [3.852, 6.324, 15.45], [4.761, 0.127, 6.98], [5.718, 2.36, 13.008], [7.242, 7.315, 14.642], [5.347, 4.935, 7.639], [3.084, 0.537, 11.784], [4.253, 4.158, 8.549], [6.466, 8.866, 12.617], [7.31, 9.97, 7.196], [4.108, 4.822, 11.169], [9.319, 8.008, 11.14], [4.71, 5.647, 6.324], [8.735, 3.722, 10.297], [0.608, 2.029, 7.969], [0.932, 1.259, 5.459], [1.09, 0.669, 10.146], [3.703, 7.352, 8.002], [6.005, 6.22, 12.514], [5.804, 9.42, 7.264], [5.338, 2.628, 10.312], [0.503, 5.253, 15.215], [8.168, 1.87, 6.814], [10.461, 1.512, 9.357], [9.794, 10.191, 6.691], [8.882, 4.032, 17.868], [6.573, 0.588, 11.263], [3.415, 6.76, 12.77], [0.265, 6.257, 5.571], [1.03, 7.616, 7.643], [5.348, 8.243, 6.196], [2.071, 10.156, 7.113], [5.714, 8.797, 8.768], [7.937, 3.423, 7.188], [10.064, 2.71, 10.35], [8.584, 0.428, 7.438], [2.644, 1.159, 10.423], [4.127, 3.624, 10.061], [4.583, 6.238, 11.799], [6.418, 3.913, 7.011], [10.377, 4.962, 6.478], [2.784, 7.264, 5.586], [4.518, 7.34, 10.597], [1.399, 6.499, 9.922], [2.288, 1.341, 15.306], [5.157, 9.138, 18.816], [0.256, 6.779, 8.808], [6.292, 2.16, 11.538], [8.42, 7.166, 12.224], [2.973, 2.084, 6.89], [9.558, 7.604, 9.558], [0.846, 8.879, 5.244], [9.294, 5.078, 10.832], [8.918, 4.305, 6.233], [7.306, 3.672, 18.175], [3.206, 0.261, 24.363], [9.826, 7.259, 22.899], [5.692, 2.009, 22.599], [5.677, 5.531, 19.933], [5.69, 5.508, 22.606], [4.488, 7.08, 20.756], [2.307, 9.314, 18.601], [1.996, 3.485, 20.156], [3.88, 5.699, 18.737], [0.238, 8.14, 11.924], [0.44, 9.007, 22.607], [6.408, 5.062, 17.996], [0.438, 5.51, 22.612], [0.263, 3.473, 19.02], [9.468, 1.668, 18.743], [1.913, 2.01, 23.991], [2.513, 0.299, 17.183], [8.454, 3.758, 24.368], [8.415, 2.014, 22.404], [1.941, 7.602, 20.412], [4.414, 10.32, 16.525], [3.168, 2.016, 22.407], [7.154, 0.265, 19.716], [9.825, 3.759, 22.896], [3.045, 1.757, 20.332], [9.502, 1.622, 15.849], [9.227, 0.278, 17.366], [8.327, 1.834, 20.377], [5.69, 9.008, 22.604], [9.745, 3.385, 20.705], [4.523, 4.068, 20.753], [3.166, 9.007, 22.41], [3.204, 3.758, 24.366], [8.412, 5.508, 22.411], [1.912, 5.508, 23.996], [0.607, 9.167, 20.096], [3.839, 1.385, 18.481], [8.033, 8.884, 20.34], [1.912, 9.007, 23.994], [5.76, 0.426, 18.008], [8.454, 0.261, 24.358], [8.453, 7.259, 24.369], [7.161, 9.007, 23.992], [9.72, 7.726, 20.748], [9.829, 0.259, 22.891], [6.013, 3.758, 24.417], [3.163, 5.508, 22.409], [7.163, 2.01, 23.988], [3.203, 7.258, 24.364], [4.578, 0.259, 22.893], [6.015, 0.261, 24.417], [0.763, 3.757, 24.423], [2.521, 5.601, 20.264], [7.161, 5.507, 23.994], [0.53, 10.142, 16.709], [0.78, 2.453, 15.798], [0.766, 0.26, 24.417], [0.763, 7.261, 24.427], [6.013, 7.259, 24.42], [4.41, 0.254, 20.832], [0.841, 5.404, 19.104], [9.553, 0.08, 20.867], [4.575, 3.758, 22.892], [8.415, 9.005, 22.409], [1.347, 2.141, 17.718], [1.352, 4.442, 16.39], [0.441, 2.011, 22.604], [4.576, 7.257, 22.893], [1.742, 0.322, 20.519], [3.684, 8.948, 20.121], [7.09, 7.187, 19.829], [9.451, 9.164, 18.746], [2.076, 8.53, 10.786], [1.04, 4.72, 11.746], [9.281, 6.545, 18.151], [3.724, 4.468, 16.831], [5.748, 7.715, 16.654], [7.342, 10.11, 16.977], [-0.023, 3.906, 14.408], [2.496, 8.501, 14.497], [7.11, 3.425, 19.798], [7.88, 2.781, 14.329], [10.244, 8.753, 14.454], [10.009, 6.372, 15.708], [4.326, 0.172, 13.87], [6.672, 2.373, 17.419], [1.553, 5.97, 14.174], [8.212, 0.264, 13.398]]}, "run_times": ["melt and quench of 2 cells with the learned potential PET-MAD, 64 runs (160 atoms): 2,989 to 5,808 s each on 4 vCPUs (AMD EPYC, Intel Xeon).", "r²SCAN relaxation, 128 runs (160 atoms): 133 to 1,210 s each on 16 vCPUs (AMD EPYC, Intel Xeon).", "HSE06 single point, 4 runs (160 atoms): 426 to 1,100 s each on 16 vCPUs (AMD EPYC, Intel Xeon)."]}